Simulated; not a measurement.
{"formula": "Ba2LaTaO6", "space_group": "C2/m", "property": "point defect", "of": {"defect": "O vacancy", "site": ["O", "8j", 0.0394, 0.269, 0.3145]}, "method": {"name": "HSE06 supercell at one k-point, with the atoms held where r²SCAN left them after a search in PBEsol, and corrected for its size", "program": "VASP 6.6.1, with our DFT code for the band gap and the permittivities, and pydefect 0.10.1 for the correction", "known_error": "Seven anion vacancies' levels were 0.5 eV from measured ones on average."}, "notes": ["VASP then ran HSE06 on three of the defect's structures and on the perfect cell, with the atoms held. Those are the states that were stable in r²SCAN or might become so, and the hybrid hasn't tested any other charge. The valence-band top is the perfect cell's highest level, moved by r²SCAN's step from its k-point to the true top, and the gap of 5.1 eV is HSE06's by our DFT code. These values leave out spin–orbit coupling, which hardly changes the ground state's gap.", "In such a compound of Ta, HSE06's gap may be too wide as well as too narrow, and the levels' depths err with it.", "The remaining notes are on the crystal's structure and ground state.", "In a wide-gap oxide of Ti, V, Nb, Ta, Mo or W, the gap in r²SCAN is typically 0 to 15% below the measured edge of absorption, by our tests."], "caution": "Some of these results are doubtful; see the notes after them.", "structure": {"cell": {"a": 10.533, "b": 6.094, "c": 6.169, "beta": 125.14}, "sites": [["Ba", "4i", 0.2479, 0, 0.7412], ["La", "2a", 0, 0, 0], ["Ta", "2d", 0, 0.5, 0.5], ["O", "4i", 0.2738, 0, 0.2023], ["O", "8j", 0.0394, 0.269, 0.3145]], "relaxed_in": "r²SCAN", "starting_structure": "a calculated one from the Materials Project"}, "values": {"host_band_gap_eV": 5.1, "stable_charges": [2, 1, 0], "further_charges_may_be_stable": true, "transition_levels": [{"charges": "+2/+1", "above_valence_band_eV": 3.7, "below_conduction_band_eV": 1.4}, {"charges": "+1/0", "above_valence_band_eV": 4.39, "below_conduction_band_eV": 0.71}]}, "ground_state": {"method": "r²SCAN", "program": "our DFT code", "energy_above_hull_meV_per_atom": 0, "magnetic_order": "none"}, "notes_on_the_results": {"notes": ["Charges from +2 to 0 were calculated, in a supercell of 60 atoms whose images lie 10.5 Å apart. There, at one mean-value k-point, away from Γ, VASP relaxed eight defect structures with PBEsol, and then, with r²SCAN, the best at each charge that the defect held. A relaxation stops, often at its first step in the second functional, once it is predicted to gain under 4 meV more in the first or 8 meV in the second, and that gain is counted. One that runs out of steps may have up to 50 meV left. The size correction (after Kumagai and Oba) uses a static permittivity of 30 to 48 by axis. Of two sites it is on the one that is lowest at a charge of +2, by 0.02 eV in PBEsol. Its other charges were started only there, and on another site its levels may differ.", "As the Fermi level rises through the gap, the defect's charge goes from +2 to +1, then 0. (+2/+1) lies 3.70 eV above the valence-band top and 1.40 eV below the conduction-band bottom. (+1/0) lies 4.39 eV above the valence-band top and 0.71 eV below the conduction-band bottom. No negative state was found to be stable in the gap.", "Counting from the valence-band top, the study from r²SCAN's energies, in the same gap, has (+2/+1) at 3.69 eV; (+1/0) at 4.43 eV.", "At a charge of +2, its nearest Ta (at first 2.00 Å away) moves about 0.1 Å outwards, and its nearest La (at first 2.39 Å away) moves about 0.05 Å outwards. At a charge of +1, with one unpaired electron and 64% of the atoms' spin on one Ta, one La and two Ba, its nearest Ta (at first 2.00 Å away) moves about 0.1 Å outwards, and its nearest La (at first 2.39 Å away) moves about 0.05 Å outwards. At a charge of 0, its nearest Ta (at first 2.00 Å away) moves about 0.05 Å outwards, and its nearest La (at first 2.39 Å away) moves by under 0.05 Å on average.", "No run was made at a negative charge, since the search stops where PBEsol shows no level of the defect's own for more electrons, so such a state isn't ruled out."]}, "run_times": {"this_property": ["Our DFT code, r²SCAN single point (10 atoms, 60 k-points): 7 s on 4 vCPUs (AMD EPYC).", "Our DFT code, HSE06 single point with band energies (10 atoms, 3×3×3 k-mesh, bands at 8 k-points): 31 s on 16 vCPUs (AMD EPYC).", "Our DFT code, r²SCAN single point with band energies (10 atoms, 5×5×5 k-mesh, bands at 4 k-points): 15 s on 4 vCPUs (Intel Xeon).", "Our DFT code, r²SCAN DFPT Γ-point phonons, permittivity and Born charges with their ground state (10 atoms, 60 k-points, further k-points of its own for the field's response): 18 s on 16 vCPUs (AMD EPYC).", "pydefect, finite-size charge corrections, 9 runs: 2 to 3 s each on 4 vCPUs (Intel Xeon), summing to 19 s.", "Its runs, timed or not, include those on the perfect crystal, and the semilocal search for the defect's structures."]}}